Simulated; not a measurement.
{"formula": "Ba2GaNbO6", "space_group": "Fm-3m", "property": "point defect", "of": {"defect": "V on Nb's site"}, "method": {"name": "HSE06 supercell at one k-point, with the atoms held where r²SCAN left them after a search in PBEsol, and corrected for its size", "program": "VASP 6.6.1, with our DFT code for the band gap and the permittivities, and pydefect 0.10.1 for the correction", "known_error": "Twelve levels of V to Ni in five semiconductors, none an oxide or halide, lay 0.2 eV too near the valence band on average and up to 0.75; it binds localised holes less deeply than our study in r²SCAN, by up to 2 eV in the widest gaps."}, "notes": ["An electron that might trap itself beside it wasn't sought. This V has no valence electron left to give once the defect's charge is 0, so at +2 the further holes are on the host's atoms. Only the nearest neighbours are listed, so longer bonds may be left out.", "The remaining notes are on the crystal's structure and ground state.", "In a wide-gap oxide of Ti, V, Nb, Ta, Mo or W, the gap in r²SCAN is typically 0 to 15% below the measured edge of absorption, by our tests."], "caution": "Some of these results are doubtful; see the notes after them.", "structure": {"cell": {"a": 8.064}, "sites": [["Ba", "8c", 0.25, 0.25, 0.25], ["Ga", "4a", 0, 0, 0], ["Nb", "4b", 0.5, 0.5, 0.5], ["O", "24e", 0.2516, 0, 0]], "relaxed_in": "r²SCAN", "starting_structure": "a calculated one from the Alexandria database"}, "values": {"host_band_gap_eV": 4.81, "stable_charges": [2, 0, -1, -2, -3], "further_charges_may_be_stable": true, "transition_levels": [{"charges": "+2/0", "above_valence_band_eV": 1.0, "below_conduction_band_eV": 3.81}, {"charges": "0/-1", "above_valence_band_eV": 2.26, "below_conduction_band_eV": 2.55}, {"charges": "-1/-2", "above_valence_band_eV": 3.07, "below_conduction_band_eV": 1.74}, {"charges": "-2/-3", "above_valence_band_eV": 4.72, "below_conduction_band_eV": 0.09}]}, "ground_state": {"method": "r²SCAN", "program": "our DFT code", "energy_above_hull_meV_per_atom": 0, "magnetic_order": "none"}, "notes_on_the_results": {"notes": ["Charges from +4 to −4 were calculated, in a supercell of 60 atoms whose images lie 9.9 Å apart. There, at one mean-value k-point, away from Γ, VASP relaxed 41 defect structures with PBEsol, and then, with r²SCAN, the best at each charge that the defect held. A relaxation stops, often at its first step in the second functional, once it is predicted to gain under 4 meV more in the first or 8 meV in the second, and that gain is counted. One that runs out of steps may have up to 50 meV left. The size correction (after Kumagai and Oba) uses a static permittivity of 33.", "VASP then ran HSE06 on nine of the defect's structures and on the perfect cell, with the atoms held. Those are the states that were stable in r²SCAN or might become so, with any other spin that lay lowest in PBEsol but that neither of the two could hold, and the hybrid hasn't tested any other charge. The valence-band top is the perfect cell's highest level, moved by r²SCAN's step from its k-point to the true top, and the gap of 4.8 eV is HSE06's by our DFT code.", "As the Fermi level rises through the gap, the defect's charge goes from +2 to 0, then −1, then −2, then −3. (+2/0) lies 1.00 eV above the valence-band top and 3.81 eV below the conduction-band bottom. It takes more than one electron at once (negative U), and there the charge +1 lies 0.18 eV higher. (0/−1) lies 2.26 eV above the valence-band top and 2.55 eV below the conduction-band bottom. (−1/−2) lies 3.07 eV above the valence-band top and 1.74 eV below the conduction-band bottom. (−2/−3) lies 4.72 eV above the valence-band top and 0.09 eV below the conduction-band bottom.", "Counting from the valence-band top, the study from r²SCAN's energies, in the same gap, has (+2/+1) at 0.79 eV; (+1/0) at 0.86 eV; (0/−1) at 2.91 eV; (−1/−2) at 3.53 eV; (−2/−3) at 4.53 eV. That study's energy at a charge of +1 isn't plain r²SCAN's, whose self-interaction tends to spread a carrier. The trapped hole's energy is taken from its orbital, as calculated in the same structure without that carrier.", "At a charge of 0, it has 6 O at 1.90 to 1.95 Å, where Nb had 6 O at 2.00 Å. At a charge of −1, with one unpaired electron and 89% of the atoms' spin on one V, it has 6 O at 1.92 to 2.01 Å, where Nb had 6 O at 2.00 Å. At a charge of −2, with two unpaired electrons and 97% of the atoms' spin on one V, it has 6 O at 2.06 Å, where Nb had 6 O at 2.00 Å. At a charge of +2, it has 6 O at 1.76 to 1.98 Å, where Nb had 6 O at 2.00 Å, and lies 0.4 Å off the site, and 2 O atoms have moved 0.6 to 0.8 Å off their sites, and two O have formed a bond of 1.52 Å. At a charge of −3, with three unpaired electrons and 95% of the atoms' spin on one V, it has 6 O at 2.12 Å, where Nb had 6 O at 2.00 Å.", "At a charge of +3, HSE06 leaves a force of 1.5 eV/Å, net of any in the perfect cell, on an atom of a localised state that misses being stable by 0.21 eV, so that state might gain up to some tenths of an eV by relaxing. With self-interaction taken out, the study in r²SCAN traps a hole 0.86 eV from the valence-band top, at a charge of +1. Methods can differ by half an eV or more on such a carrier, even on one structure.", "Where V has a partly filled d or f shell, its levels are less sure, since its structures and spins come from semilocal functionals, and a hybrid too can misplace such a shell. That near the conduction-band bottom, and at so high a charge, (−2/−3) may not lie in the gap at all, given the error of the correction for the cell's size.", "These further numbers aren't settled. A state at a charge of −4 isn't counted, since a carrier is held only weakly or loosely, and a distortion that wasn't calculated might trap it. If it is counted, then by HSE06's own states, at +3, +2, +1, 0, −1, −2, −3 and −4, (−2/−4) lies 0.16 eV below the conduction-band bottom. The energy of so spread an electron depends on the cell. At its one k-point, the perfect crystal's lowest empty level lies 0.00 eV above the conduction-band bottom, and the electron gains up to 0.17 eV by exchange with itself.", "In the study in r²SCAN, but for the move of the valence-band top to HSE06's, the last hole at a charge of +2 is bound hardly more deeply, if at all, than one that traps itself in the perfect crystal, which gains 0.32 eV with its self-interaction avoided. So it may belong or pass to the host, and that charge may not be stable. In the study in r²SCAN, the last electron at a charge of −3 is bound hardly more deeply, if at all, than one that traps itself in the perfect crystal, which gains 0.55 eV with its self-interaction avoided. So it may belong or pass to the host, and that charge may not be stable. In such a compound of Nb, HSE06's gap may be too wide as well as too narrow, and the levels' depths err with it."]}, "run_times": {"this_property": ["Our DFT code, r²SCAN single point (10 atoms, 4×4×4 k-mesh): 5 s on 4 vCPUs (Intel Xeon).", "Our DFT code, HSE06 single point with band energies (10 atoms, 4×4×4 k-mesh, bands at 1 k-point): 11 s on 16 vCPUs (AMD EPYC).", "Our DFT code, r²SCAN single point with band energies (10 atoms, 5×5×5 k-mesh, bands at 4 k-points): 5 s on 4 vCPUs (Intel Xeon).", "Our DFT code, r²SCAN DFPT Γ-point phonons, permittivity and Born charges with their ground state (10 atoms, 4×4×4 k-mesh, further k-points of its own for the field's response): 54 s on 4 vCPUs (Intel Xeon).", "pydefect, finite-size charge corrections, 57 runs: 2 to 3 s each on 4 vCPUs, summing to 2.2 min.", "Its runs, timed or not, include those on the perfect crystal, and the semilocal search for the defect's structures."]}}